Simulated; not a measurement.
{"formula": "Cu2HgSnS4", "space_group": "I-42m", "property": "point defect", "of": {"defect": "La on Hg's site"}, "method": {"name": "r²SCAN supercell at one k-point, searched from several starting structures in PBEsol, corrected for its size, and set against HSE06's band edges", "program": "VASP 6.6.1, with our DFT code for the band edges and the permittivity, and pydefect 0.10.1 for the correction", "known_error": "Twenty donors' levels were 0.15 eV from measured ones on average, but the seven deeper than 0.1 eV were 0.4 off and the worst 1.4; formation energies were 0.5 eV off for Schottky and Frenkel pairs, nearly all in halides, and a like calculation of neutral oxygen vacancies was 0.8 eV off; those tests had no host whose gap r²SCAN closes."}, "notes": ["Where La has a partly filled d or f shell, its levels are less sure, since r²SCAN misplaces such a shell.", "The remaining notes are on the crystal's structure and ground state.", "r²SCAN puts Cu's and Ag's filled d levels too high, so such a compound's gap is typically 0.6 to 1.1 eV too narrow, and can close."], "caution": "Some of these results are doubtful; see the notes after them.", "values": {"host_band_gap_eV": 0.69, "stable_charges": [1, 0], "transition_levels": [{"charges": "+1/0", "above_valence_band_eV": 0.69, "below_conduction_band_eV": 0.0, "kind": "shallow donor"}], "formation_energy_with_fermi_level_at_valence_band_top_eV": {"+1": 1.05, "0": 1.74}, "formation_energy_with_fermi_level_in_mid_gap_eV": 1.4, "growth_for_these_energies": {"favours_the_defect": "most", "chemical_potentials_from_elements_at_0_K_eV": {"La": -5.76, "Hg": 0.0}, "in_equilibrium_with": ["the phases into which the crystal would decompose, in its place", "elemental Hg", "solid SnS₂ from the Materials Project", "solid Cu₃SnS₄ from Alexandria", "solid La₃CuSnS₇ from the Materials Project"]}}, "structure": {"cell": {"a": 5.587, "c": 10.934}, "sites": [["Cu", "4d", 0, 0.5, 0.25], ["Hg", "2a", 0, 0, 0], ["Sn", "2b", 0, 0, 0.5], ["S", "8i", 0.2399, 0.2399, 0.3588]], "relaxed_in": "r²SCAN", "starting_structure": "a calculated one from the Materials Project"}, "ground_state": {"method": "r²SCAN", "program": "our DFT code", "energy_above_hull_meV_per_atom": 6, "magnetic_order": "none"}, "notes_on_the_results": {"notes": ["Charges from +1 to −1 were calculated, in a supercell of 48 atoms whose images lie 10.4 Å apart. There, at one mean-value k-point, away from Γ, VASP relaxed seven defect structures with PBEsol, and then, with r²SCAN, the best at each charge that the defect held. A relaxation stops, often at its first step in the second functional, once it is predicted to gain under 4 meV more in the first or 8 meV in the second, and that gain is counted. One that runs out of steps may have up to 50 meV left. The size correction (after Kumagai and Oba) uses a static permittivity of 18.3 to 18.4 by axis, from our DFT code's perturbation theory with r²SCAN. That functional gives this crystal next to no gap, so the permittivity is a rough one, from a coarse k-mesh that avoids the points of high symmetry.", "Aligned by the mean electrostatic potential, HSE06's valence-band top lies 0.58 eV below r²SCAN's, and its conduction-band bottom 0.11 eV above r²SCAN's, whose gap is 0.00 eV with the supercell's settings. Since its bands meet or nearly do, r²SCAN's edges needn't be the same states as HSE06's, so whatever rests on them is rough. Spin–orbit coupling is left out, and may narrow that gap by up to a few tenths of an eV. Unless it is said below, a deep level stays put while those edges move, so its depth changes by that edge's shift.", "The level (+1/0) is shallow: no deeper state of its electron was found by a search that began in PBEsol, and a hydrogen-like model with a calculated band mass of 0.088 free-electron masses binds it by under 0.01 eV.", "At a charge of +1, it has 4 S at 2.75 Å, where Hg had 4 S at 2.57 Å.", "These energies put the crystal 6 meV per atom above its competing phases of other formulas, which is within the functional's error, so it is taken as level with them, which narrows the chemical potentials' range or fixes them.", "A DX centre isn't ruled out, since the search has missed that deep state of charge −1 in other such donors. With so narrow a gap in r²SCAN the bands are far from parabolic, so the band mass is rough, and so is a shallow level's depth. Only the nearest neighbours are listed, so longer bonds may be left out."]}, "run_times": {"this_property": ["Our DFT code, r²SCAN single point (8 atoms, 75 k-points): 6 s on 4 vCPUs (AMD EPYC).", "Our DFT code, HSE06 single point with band energies, 2 runs (8 atoms, 5×5×5 k-mesh): 45 s (bands at 1 k-point) and 64 s (bands at 3 k-points) on 16 vCPUs (AMD EPYC).", "Our DFT code, HSE06 single point (8 atoms, 5×5×5 k-mesh): 38 s on 16 vCPUs (AMD EPYC).", "Our DFT code, r²SCAN single point with band energies (8 atoms, 147 k-points, bands at 4 k-points): 13 s on 4 vCPUs (Intel Xeon).", "Our DFT code, r²SCAN DFPT permittivity and Born charges with their ground state (8 atoms, 75 k-points): 9.5 min on 4 vCPUs (AMD EPYC).", "Our DFT code, r²SCAN DFPT Γ-point phonons with their ground state (8 atoms, 75 k-points): 7.8 min on 16 vCPUs (AMD EPYC).", "pydefect, finite-size charge corrections, 6 runs: 2 to 3 s each on 4 vCPUs (AMD EPYC), summing to 13 s.", "Its runs, timed or not, include those on the perfect crystal, and any on an element, but not those behind its hull of competing phases."]}}